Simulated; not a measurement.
{"formula": "MgMnSiO5", "space_group": "P-1", "property": "magnetic ordering temperature, exchange couplings and magnons", "method": {"name": "r²SCAN+U (U = 1.7 eV on Mn) fit to collinear orders' energies, with a classical Monte Carlo", "program": "The DFT code and UppASD 6.0.2", "known_error": "On oxides and fluorides with a U it was mostly too low, and came within a quarter of the measured ordering temperature for 7 of 9 in our first test but only 1 of 11 in a second, where it gave 0.1 to 2 times the measured one, and it was far too high for a ferromagnetic iodide."}, "notes": ["These values belong to the calculated collinear order, which may well not be the real one, and another order would have others.", "The couplings are from the energies of collinear orders, with the relaxed crystal held. 27 runs were made, in cells of up to 32 atoms. The k-meshes have 32 to 60 points.", "The Curie–Weiss temperature is much rougher than an ordering temperature, and can have the wrong sign where couplings compete.", "A coupling's neighbours are the number of such pairs that an atom of its first site has, on average.", "With the same couplings, quantum spins S would have mean-field and Curie–Weiss temperatures (S + 1)/S times as large as these classical ones.", "With a U the couplings and magnons may still be too strong. Classical spins order too low, which can hide that in the temperature.", "An element's sites are numbered as they come in the structure.", "The remaining notes are on the crystal's structure and ground state.", "In our tests on oxides, the gap in r²SCAN with a U missed measured ones by 0.5 eV on average, and was about as often too wide as too narrow.", "r²SCAN+U can choose the wrong magnetic order, or give one to a crystal that really has none."], "caution": "Some of these results are doubtful; see the notes after them.", "structure": {"cell": {"a": 5.048, "b": 5.313, "c": 6.762, "alpha": 105.61, "beta": 101.2, "gamma": 108.28}, "sites": [["Mg", "2i", 0.3508, 0.7117, 0.2701], ["Mn", "1a", 0, 0, 0], ["Mn", "1b", 0, 0, 0.5], ["Si", "2i", 0.3087, 0.6789, 0.7571], ["O", "2i", 0.0251, 0.6493, 0.8448], ["O", "2i", 0.1037, 0.9349, 0.2507], ["O", "2i", 0.2979, 0.3716, 0.6154], ["O", "2i", 0.3019, 0.8677, 0.5983], ["O", "2i", 0.4007, 0.2081, 0.0374]], "relaxed_in": "r²SCAN+U (U = 1.7 eV on Mn)", "starting_structure": "a calculated one from the Materials Project"}, "values": {"neel_temperature_K": 23, "mean_field_temperature_K": 55, "curie_weiss_temperature_K": -22, "model_keeps_the_order": null, "magnon_bandwidth_meV": null, "mean_spins_with_what_they_induce_μB": {"Mn1": 3.0, "Mn2": 3.0}, "chief_couplings": [{"pair": "Mn1–Mn2", "distance_Å": 3.38, "neighbours": 2, "spins": "opposed", "J_meV": -5.87}, {"pair": "Mn1–Mn2", "distance_Å": 5.48, "neighbours": 2, "spins": "parallel", "J_meV": 0.94}, {"pair": "Mn1–Mn2", "distance_Å": 5.5, "neighbours": 2, "spins": "parallel", "J_meV": 1.33}, {"pair": "Mn1–Mn2", "distance_Å": 5.66, "neighbours": 2, "spins": "opposed", "J_meV": 0.53}, {"pair": "Mn1–Mn1", "distance_Å": 5.05, "neighbours": 2, "spins": "opposed", "J_meV": 0.56}, {"pair": "Mn1–Mn1", "distance_Å": 5.31, "neighbours": 2, "spins": "opposed", "J_meV": 0.38}, {"pair": "Mn1–Mn1", "distance_Å": 6.76, "neighbours": 2, "spins": "parallel", "J_meV": -0.24}, {"pair": "Mn2–Mn2", "distance_Å": 5.05, "neighbours": 2, "spins": "opposed", "J_meV": 0.68}, {"pair": "Mn2–Mn2", "distance_Å": 5.31, "neighbours": 2, "spins": "opposed", "J_meV": -0.74}, {"pair": "Mn2–Mn2", "distance_Å": 6.07, "neighbours": 2, "spins": "parallel", "J_meV": 0.11}, {"pair": "Mn2–Mn2", "distance_Å": 6.76, "neighbours": 2, "spins": "parallel", "J_meV": -0.18}]}, "ground_state": {"method": "r²SCAN+U", "program": "dft", "energy_above_hull_meV_per_atom": 62, "magnetic_order": "antiferromagnetic"}, "notes_on_the_results": {"notes": ["They are fitted to E = −Σ J e·e over pairs of unit vectors, so a positive J favours parallel spins. There are 16 couplings, out to 7.4 Å, which take in those of longer bonds. Of the couplings, 5 are too small to tell from none, and taken as none. The fit has no separate term for 2 bonds within that reach, the shortest at 6.60 Å, so their couplings are either missing or taken in by others. The fit misses the energies by 0.06 meV per spin, where those energies span 15 meV per spin.", "All of one atom's couplings add up to: Mn1 +12.9, Mn2 +15.2 meV. In such a sum each counts as positive where it favours this order. In the model, parallel spins lie 9.8 meV per spin above this order, with the structure held.", "Cooled in UppASD, the model ends in a spiral or canted state, 0.06 meV per spin below this order. That gain is 0.8% of the cooled state's energy. In that state the Mn1–Mn2 pairs at 5.50 Å that are parallel in this order have a mean cosine of +0.68, and the Mn1–Mn2 pairs at 5.66 Å that are opposed in this order have a mean cosine of −0.17. The gain is under twice what the fit misses its own energies by, so it doesn't show which state is really lower.", "In a classical Monte Carlo (UppASD) the cooled state orders at 23 K, against 55 K in mean field. That state isn't the collinear order that was calculated, but is nearly level with it and has no net moment either, so its temperatures are taken for the crystal's.", "The remaining notes are on the crystal's structure and ground state.", "The crystal's relaxation moved far from the starting structure."]}, "run_times": {"this_property": ["r²SCAN+U single point, 25 runs (32 atoms, spin-polarised): from 6 s (32 k-points) to 28 s (36 k-points) on 16 vCPUs, summing to 6.6 min.", "r²SCAN+U single point, 2 runs (16 atoms, 60 k-points, spin-polarised): 13 to 15 s each on 4 vCPUs (AMD EPYC).", "UppASD, classical Heisenberg Monte Carlo temperature scan with the model's ground state (4 spins and 30 couplings per cell, supercells of some thousands of spins): 69 s on 16 vCPUs (Intel Xeon).", "Together these used 2.1 vCPU-hours."]}}